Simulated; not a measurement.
{"formula": "TiTaMnFe", "space_group": "P4mm", "property": "electric field gradients and quadrupole couplings", "method": {"name": "r²SCAN", "program": "dft", "known_error": "In our tests on 74 crystals, none a known magnet or with a U, 83 quadrupole couplings lay typically 10% from the measured ones, but small ones can be far off, and in four salts with nearly degenerate d orbitals Fe's Mössbauer splittings were mostly 1.6 to 3 times too large."}, "notes": ["The gradients are for atoms at rest. Vzz is the tensor's principal value of largest size. A coupling is the size of eQVzz/h, for the isotope's tabulated quadrupole moment Q (Stone, IAEA, INDC(NDS)-0833, 2021).", "Spin–orbit coupling is left out, which can move the gradients at and beside Ta. In our tests it moved some heavy elements' by next to nothing, and Bi's in Bi₂Se₃ by over half.", "The gradients are those of the magnetic state, whose order, uneven filling of the orbitals or slight distortion can give a site a gradient or an asymmetry that the structure's symmetry forbids. Where it makes a site's atoms differ, the largest is given. An NQR line leaves out the hyperfine field of that order, which would split it.", "The remaining notes are on the crystal's structure and ground state.", "r²SCAN puts the magnetic metals Cr, Fe and Co too low in energy beside many of their compounds, so one that has been made can seem unstable, most of all where that element is among its competing phases."], "caution": "Some of these results are doubtful; see the notes after them.", "structure": {"cell": {"a": 3.008, "c": 5.976}, "sites": [["Ti", "1a", 0, 0, 0], ["Ta", "1a", 0, 0, 0.4958], ["Mn", "1b", 0.5, 0.5, 0.2468], ["Fe", "1b", 0.5, 0.5, 0.7499]], "relaxed_in": "r²SCAN", "starting_structure": "a calculated one from the Alexandria database"}, "values": {"sites": {"Ti": {"Vzz_1e21_V_per_m2": -0.33, "asymmetry": 0.0, "isotope": "49Ti", "quadrupole_coupling_size_MHz": 1.99, "highest_NQR_line_MHz": 0.427}, "Ta": {"Vzz_1e21_V_per_m2": 2.93, "asymmetry": 0.0, "isotope": "181Ta", "quadrupole_coupling_size_MHz": 225, "highest_NQR_line_MHz": 48.1}, "Mn": {"Vzz_1e21_V_per_m2": 1.14, "asymmetry": 0.0, "Vzz_axis": "along c", "isotope": "55Mn", "quadrupole_coupling_size_MHz": 9.13, "highest_NQR_line_MHz": 2.74}, "Fe": {"Vzz_1e21_V_per_m2": -1.47, "asymmetry": 0.0}}}, "ground_state": {"method": "r²SCAN", "program": "dft", "energy_above_hull_meV_per_atom": 35, "magnetic_order": "ferrimagnetic", "kind_of_order_is_decided_in_this_method": false}, "notes_on_the_results": {"notes": ["By Löwdin's projections, Mn's d orbitals hold 6.02 electrons, and dxy + dx²−y² − (dxz + dyz)/2 − dz² is 0.00, with z along the axis of Vzz. These counts move charge from anions to cations, so they compare only between sites with like neighbours, and to about 0.03 electron. A positive imbalance makes Vzz more positive, but uneven p orbitals, which aren't counted, often outweigh it.", "At Ti, Ta and Fe, a coarser mesh of k-points may change the gradient by up to a quarter, or by 0.04 × 10²¹ V/m² where it is small.", "The remaining notes are on the crystal's structure and ground state.", "The magnetic order is undecided, since the lowest states are too close to rank with confidence. DFT often gives a metal weak moments that the real one lacks, so this one's may not be real."]}, "run_times": {"this_property": ["r²SCAN single point with electric field gradients, 4 runs (4 atoms, spin-polarised): from 97 s (7,056 k-points) to 10 min (17,576 k-points) on 16 vCPUs (AMD EPYC), summing to 18 min.", "r²SCAN single point, 2 runs (4 atoms, 3,888 k-points, spin-polarised): 3.6 to 6.3 min each on 4 vCPUs (Intel Xeon).", "Together these used 5.5 vCPU-hours."]}}